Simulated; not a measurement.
{"formula": "BiCrO3", "space_group": "C2/c", "property": "shifts of the vibrations at Γ with pressure", "method": {"name": "harmonic modes at Γ, from force constants by displacements in r²SCAN+U, in cells with 2% less and more volume, with the shape and atoms relaxed, in the same magnetic order", "program": "The DFT code, with our own scripts for the modes and their slopes", "known_error": "We haven't tested a magnet's slopes against measurement, but in 14 insulators without moments, half of 62 measured slopes, all under 10 cm⁻¹ per GPa, were met within 0.4."}, "notes": ["A Grüneisen parameter is −d ln ν/d ln V, and a slope is that times the frequency over the bulk modulus, both at zero pressure and 0 K.", "In our tests, two codes' Grüneisen parameters differed by up to 0.15 for lines above 170 cm⁻¹, and mostly by up to 0.4 for those from 90 to 150, and none under 90 was compared. For a line near 90 cm⁻¹ that pressure softens fast, they were −5.9 and −4.4.", "Polar modes are taken at their transverse frequencies.", "The cell's angles change too, so the axes' changes needn't add up to the volume's.", "The vibrations are calculated without spin–orbit coupling, which can shift them with such heavy atoms.", "The remaining notes are on the crystal's structure and ground state.", "The measured crystal that matches it was made under high pressure, and may be only metastable at normal pressure.", "In our tests on oxides, the gap in r²SCAN with a U missed measured ones by 0.5 eV on average, and was about as often too wide as too narrow.", "With spin–orbit coupling a gap in r²SCAN+U is usually too narrow, so it needn't be nearer the real one than the gap without.", "r²SCAN+U can choose the wrong magnetic order, or give one to a crystal that really has none."], "caution": "The crystal's structure or ground state is in some doubt; see the notes after the results.", "values": {"highest_mode_slope_cm-1_per_GPa": 6.7, "highest_mode_gruneisen_parameter": 1.33, "least_gruneisen_parameter_of_modes_from_50_cm-1": -1.04, "modes": [{"frequency_cm-1": 58, "symmetry": "Ag", "allowed_in": "Raman", "gruneisen_parameter": 0.8, "slope_cm-1_per_GPa": 0.3, "kinetic_energy_and_motion": "Bi 81%"}, {"frequency_cm-1": 66, "symmetry": "Bg", "allowed_in": "Raman", "gruneisen_parameter": 1.9, "slope_cm-1_per_GPa": 0.9, "kinetic_energy_and_motion": "Bi 80%, O 18%"}, {"frequency_cm-1": 72, "symmetry": "Bu", "allowed_in": "infrared", "gruneisen_parameter": 1.4, "slope_cm-1_per_GPa": 0.7, "kinetic_energy_and_motion": "Bi 80%"}, {"frequency_cm-1": 74, "symmetry": "Au", "allowed_in": "infrared", "gruneisen_parameter": 1.0, "slope_cm-1_per_GPa": 0.5, "kinetic_energy_and_motion": "Bi 92%"}, {"frequency_cm-1": 87, "symmetry": "Au", "allowed_in": "infrared", "gruneisen_parameter": 0.9, "slope_cm-1_per_GPa": 0.6, "kinetic_energy_and_motion": "Bi 80%"}, {"frequency_cm-1": 98, "symmetry": "Bg", "allowed_in": "Raman", "gruneisen_parameter": 0.1, "slope_cm-1_per_GPa": 0.1, "kinetic_energy_and_motion": "Bi 89%"}, {"frequency_cm-1": 99, "symmetry": "Bu", "allowed_in": "infrared", "gruneisen_parameter": 2.2, "slope_cm-1_per_GPa": 1.6, "kinetic_energy_and_motion": "O 53%, Cr 25%, Bi 23%"}, {"frequency_cm-1": 101, "symmetry": "Ag", "allowed_in": "Raman", "gruneisen_parameter": 1.2, "slope_cm-1_per_GPa": 0.9, "kinetic_energy_and_motion": "Bi 97%"}, {"frequency_cm-1": 104, "symmetry": "Bg", "allowed_in": "Raman", "gruneisen_parameter": 0.7, "slope_cm-1_per_GPa": 0.6, "kinetic_energy_and_motion": "Bi 97%"}, {"frequency_cm-1": 107, "symmetry": "Ag", "allowed_in": "Raman", "gruneisen_parameter": 0.2, "slope_cm-1_per_GPa": 0.2, "kinetic_energy_and_motion": "Bi 96%"}, {"frequency_cm-1": 108, "symmetry": "Au", "allowed_in": "infrared", "gruneisen_parameter": -0.1, "slope_cm-1_per_GPa": -0.1, "kinetic_energy_and_motion": "O 45%, Bi 30%, Cr 24%"}, {"frequency_cm-1": 127, "symmetry": "Bg", "allowed_in": "Raman", "gruneisen_parameter": -0.1, "slope_cm-1_per_GPa": -0.1, "kinetic_energy_and_motion": "O 79%"}, {"frequency_cm-1": 151, "symmetry": "Bu", "allowed_in": "infrared", "gruneisen_parameter": 0.4, "slope_cm-1_per_GPa": 0.4, "kinetic_energy_and_motion": "Bi 42%, Cr 30%, O 28%"}, {"frequency_cm-1": 189, "symmetry": "Ag", "allowed_in": "Raman", "gruneisen_parameter": -0.01, "slope_cm-1_per_GPa": 0.0, "kinetic_energy_and_motion": "O 70%, Bi 18%"}, {"frequency_cm-1": 219, "symmetry": "Au", "allowed_in": "infrared", "gruneisen_parameter": 1.08, "slope_cm-1_per_GPa": 1.7, "kinetic_energy_and_motion": "O 44%, Cr 40%, Bi 15%"}, {"frequency_cm-1": 241, "symmetry": "Bu", "allowed_in": "infrared", "gruneisen_parameter": 0.31, "slope_cm-1_per_GPa": 0.5, "kinetic_energy_and_motion": "Cr 45%, O 44%"}, {"frequency_cm-1": 244, "symmetry": "Au", "allowed_in": "infrared", "gruneisen_parameter": 0.61, "slope_cm-1_per_GPa": 1.1, "kinetic_energy_and_motion": "O 63%, Cr 33%"}, {"frequency_cm-1": 247, "symmetry": "Bg", "allowed_in": "Raman", "gruneisen_parameter": 0.69, "slope_cm-1_per_GPa": 1.2, "kinetic_energy_and_motion": "O 65%, Cr 29%"}, {"frequency_cm-1": 276, "symmetry": "Bg", "allowed_in": "Raman", "gruneisen_parameter": 1.06, "slope_cm-1_per_GPa": 2.1, "kinetic_energy_and_motion": "Cr 64%, O 35%"}, {"frequency_cm-1": 276, "symmetry": "Bu", "allowed_in": "infrared", "gruneisen_parameter": 0.88, "slope_cm-1_per_GPa": 1.8, "kinetic_energy_and_motion": "O 92%"}, {"frequency_cm-1": 282, "symmetry": "Ag", "allowed_in": "Raman", "gruneisen_parameter": 0.58, "slope_cm-1_per_GPa": 1.2, "kinetic_energy_and_motion": "O 83%, Cr 16%"}, {"frequency_cm-1": 283, "symmetry": "Bg", "allowed_in": "Raman", "gruneisen_parameter": -0.5, "slope_cm-1_per_GPa": -1.0, "kinetic_energy_and_motion": "O 67%, Cr 25%"}, {"frequency_cm-1": 290, "symmetry": "Bu", "allowed_in": "infrared", "gruneisen_parameter": 0.28, "slope_cm-1_per_GPa": 0.6, "kinetic_energy_and_motion": "O 55%, Cr 42%"}, {"frequency_cm-1": 296, "symmetry": "Ag", "allowed_in": "Raman", "gruneisen_parameter": 0.3, "slope_cm-1_per_GPa": 0.6, "kinetic_energy_and_motion": "O 62%, Cr 34%"}, {"frequency_cm-1": 308, "symmetry": "Au", "allowed_in": "infrared", "gruneisen_parameter": 1.02, "slope_cm-1_per_GPa": 2.3, "kinetic_energy_and_motion": "Cr 65%, O 32%"}, {"frequency_cm-1": 322, "symmetry": "Au", "allowed_in": "infrared", "gruneisen_parameter": 0.59, "slope_cm-1_per_GPa": 1.4, "kinetic_energy_and_motion": "O 71%, Cr 27%"}, {"frequency_cm-1": 348, "symmetry": "Ag", "allowed_in": "Raman", "gruneisen_parameter": -0.39, "slope_cm-1_per_GPa": -1.0, "kinetic_energy_and_motion": "O 97%"}, {"frequency_cm-1": 350, "symmetry": "Bu", "allowed_in": "infrared", "gruneisen_parameter": 1.28, "slope_cm-1_per_GPa": 3.2, "kinetic_energy_and_motion": "Cr 80%, O 18%"}, {"frequency_cm-1": 351, "symmetry": "Bu", "allowed_in": "infrared", "gruneisen_parameter": -0.83, "slope_cm-1_per_GPa": -2.1, "kinetic_energy_and_motion": "O 74%, Cr 26%"}, {"frequency_cm-1": 356, "symmetry": "Bg", "allowed_in": "Raman", "gruneisen_parameter": 0.33, "slope_cm-1_per_GPa": 0.8, "kinetic_energy_and_motion": "O 97%"}, {"frequency_cm-1": 360, "symmetry": "Au", "allowed_in": "infrared", "gruneisen_parameter": 1.26, "slope_cm-1_per_GPa": 3.3, "kinetic_energy_and_motion": "Cr 87%"}, {"frequency_cm-1": 364, "symmetry": "Bu", "allowed_in": "infrared", "gruneisen_parameter": 1.31, "slope_cm-1_per_GPa": 3.4, "kinetic_energy_and_motion": "Cr 92%"}, {"frequency_cm-1": 364, "symmetry": "Au", "allowed_in": "infrared", "gruneisen_parameter": -1.04, "slope_cm-1_per_GPa": -2.7, "kinetic_energy_and_motion": "O 87%"}, {"frequency_cm-1": 369, "symmetry": "Bg", "allowed_in": "Raman", "gruneisen_parameter": 0.97, "slope_cm-1_per_GPa": 2.6, "kinetic_energy_and_motion": "O 55%, Cr 43%"}, {"frequency_cm-1": 374, "symmetry": "Ag", "allowed_in": "Raman", "gruneisen_parameter": 0.69, "slope_cm-1_per_GPa": 1.9, "kinetic_energy_and_motion": "O 91%"}, {"frequency_cm-1": 379, "symmetry": "Au", "allowed_in": "infrared", "gruneisen_parameter": 0.49, "slope_cm-1_per_GPa": 1.3, "kinetic_energy_and_motion": "O 58%, Cr 40%"}, {"frequency_cm-1": 379, "symmetry": "Bu", "allowed_in": "infrared", "gruneisen_parameter": 1.34, "slope_cm-1_per_GPa": 3.7, "kinetic_energy_and_motion": "O 51%, Cr 49%"}, {"frequency_cm-1": 394, "symmetry": "Bu", "allowed_in": "infrared", "gruneisen_parameter": 0.5, "slope_cm-1_per_GPa": 1.4, "kinetic_energy_and_motion": "O 65%, Cr 34%"}, {"frequency_cm-1": 404, "symmetry": "Bg", "allowed_in": "Raman", "gruneisen_parameter": -0.21, "slope_cm-1_per_GPa": -0.6, "kinetic_energy_and_motion": "O 95%"}, {"frequency_cm-1": 404, "symmetry": "Au", "allowed_in": "infrared", "gruneisen_parameter": -0.29, "slope_cm-1_per_GPa": -0.8, "kinetic_energy_and_motion": "O 91%"}, {"frequency_cm-1": 407, "symmetry": "Ag", "allowed_in": "Raman", "gruneisen_parameter": 0.13, "slope_cm-1_per_GPa": 0.4, "kinetic_energy_and_motion": "O 86%"}, {"frequency_cm-1": 432, "symmetry": "Ag", "allowed_in": "Raman", "gruneisen_parameter": 0.17, "slope_cm-1_per_GPa": 0.5, "kinetic_energy_and_motion": "O 99%"}, {"frequency_cm-1": 468, "symmetry": "Bu", "allowed_in": "infrared", "gruneisen_parameter": 0.66, "slope_cm-1_per_GPa": 2.2, "kinetic_energy_and_motion": "O 95%"}, {"frequency_cm-1": 482, "symmetry": "Au", "allowed_in": "infrared", "gruneisen_parameter": 1.75, "slope_cm-1_per_GPa": 6.1, "kinetic_energy_and_motion": "O 85%; stretches Cr–O"}, {"frequency_cm-1": 504, "symmetry": "Bu", "allowed_in": "infrared", "gruneisen_parameter": 1.95, "slope_cm-1_per_GPa": 7.1, "kinetic_energy_and_motion": "O 89%; stretches Cr–O"}, {"frequency_cm-1": 510, "symmetry": "Bg", "allowed_in": "Raman", "gruneisen_parameter": 1.16, "slope_cm-1_per_GPa": 4.3, "kinetic_energy_and_motion": "O 95%; stretches Cr–O"}, {"frequency_cm-1": 515, "symmetry": "Au", "allowed_in": "infrared", "gruneisen_parameter": 2.07, "slope_cm-1_per_GPa": 7.7, "kinetic_energy_and_motion": "O 92%; stretches Cr–O"}, {"frequency_cm-1": 527, "symmetry": "Bg", "allowed_in": "Raman", "gruneisen_parameter": 1.51, "slope_cm-1_per_GPa": 5.8, "kinetic_energy_and_motion": "O 92%; stretches Cr–O"}, {"frequency_cm-1": 530, "symmetry": "Ag", "allowed_in": "Raman", "gruneisen_parameter": 2.02, "slope_cm-1_per_GPa": 7.7, "kinetic_energy_and_motion": "O 99%; stretches Cr–O"}, {"frequency_cm-1": 535, "symmetry": "Bu", "allowed_in": "infrared", "gruneisen_parameter": 1.99, "slope_cm-1_per_GPa": 7.7, "kinetic_energy_and_motion": "O 93%; stretches Cr–O"}, {"frequency_cm-1": 551, "symmetry": "Ag", "allowed_in": "Raman", "gruneisen_parameter": 1.9, "slope_cm-1_per_GPa": 7.5, "kinetic_energy_and_motion": "O 94%; stretches Cr–O"}, {"frequency_cm-1": 553, "symmetry": "Au", "allowed_in": "infrared", "gruneisen_parameter": 1.36, "slope_cm-1_per_GPa": 5.5, "kinetic_energy_and_motion": "O 93%; stretches Cr–O"}, {"frequency_cm-1": 563, "symmetry": "Bg", "allowed_in": "Raman", "gruneisen_parameter": 1.86, "slope_cm-1_per_GPa": 7.5, "kinetic_energy_and_motion": "O 99%; stretches Cr–O"}, {"frequency_cm-1": 566, "symmetry": "Bu", "allowed_in": "infrared", "gruneisen_parameter": 1.92, "slope_cm-1_per_GPa": 7.9, "kinetic_energy_and_motion": "O 91%; stretches Cr–O"}, {"frequency_cm-1": 672, "symmetry": "Bg", "allowed_in": "Raman", "gruneisen_parameter": 1.42, "slope_cm-1_per_GPa": 6.9, "kinetic_energy_and_motion": "O 92%; stretches Cr–O"}, {"frequency_cm-1": 675, "symmetry": "Au", "allowed_in": "infrared", "gruneisen_parameter": 1.45, "slope_cm-1_per_GPa": 7.1, "kinetic_energy_and_motion": "O 91%; stretches Cr–O"}, {"frequency_cm-1": 692, "symmetry": "Ag", "allowed_in": "Raman", "gruneisen_parameter": 1.33, "slope_cm-1_per_GPa": 6.7, "kinetic_energy_and_motion": "O 100%; stretches Cr–O"}], "bulk_modulus_GPa": 139, "percent_change_of_axes_for_1_percent_of_volume": {"a": 0.32, "b": 0.44, "c": 0.28}}, "structure": {"cell": {"a": 9.49, "b": 5.506, "c": 9.626, "beta": 108.71}, "sites": [["Bi", "8f", 0.1333, 0.2098, 0.6308], ["Cr", "4c", 0.25, 0.25, 0], ["Cr", "4e", 0, 0.2391, 0.25], ["O", "8f", 0.0861, 0.1968, 0.0863], ["O", "8f", 0.1449, 0.0238, 0.8419], ["O", "8f", 0.1543, 0.4718, 0.3668]], "relaxed_in": "r²SCAN+U (U = 1 eV on Cr)", "starting_structure": "a measured one from the Crystallography Open Database"}, "ground_state": {"method": "r²SCAN+U", "program": "dft", "energy_above_hull_meV_per_atom": 20, "magnetic_order": "antiferromagnetic"}, "notes_on_the_results": {"notes": ["A separate calculation of its harmonic spectrum, by frozen waves, found no imaginary mode at its own wavevectors.", "The remaining notes are on the crystal's structure and ground state.", "The ground state's band edges weren't searched for again with spin–orbit coupling, so its gap with that may be too wide."]}, "run_times": {"this_property": ["r²SCAN+U relaxation in a fixed cell, 7 runs (40 atoms, 80 k-points, spin-polarised): from 58 s (2 steps) to 1.7 min (5 steps) on 16 vCPUs (AMD EPYC), summing to 9.3 min.", "r²SCAN+U finite-difference Γ-point phonons with their ground state, 3 runs (40 atoms, 32 k-points, spin-polarised): 7.7 to 18 min each on 16 vCPUs, summing to 43 min.", "Together these used 14 vCPU-hours."]}}